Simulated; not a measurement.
{"formula": "WPO5", "space_group": "P2_12_12_1", "property": "pair of antisites", "of": {"defect": "O and P on each other's sites", "charge": 0}, "method": {"name": "r²SCAN+U (U = 3 eV on W) supercell, relaxed in a fixed cell", "program": "dft", "known_error": "It wasn't checked against measurement; in our tests larger cells changed it by up to 0.52 eV, and may change it by more where the two atoms aren't neighbours or leave their sites."}, "notes": ["Only the neutral defect was calculated, though in a crystal with a gap a charged one may cost less.", "An element's sites are numbered in the order in which the structure lists them.", "The values leave out spin–orbit coupling.", "The remaining notes are on the crystal's structure and ground state.", "A real form can lie above another if it is made at high pressure or temperature. DFT can also misrank two forms, as r²SCAN puts rutile above anatase, and hcp Co above bcc.", "The gap in r²SCAN+U may be too narrow, but a U on Mo or W can also open a gap in a crystal that is really a metal.", "The magnetic orders were compared without spin–orbit coupling, which is strong on W, and can change which is lowest.", "r²SCAN+U can choose the wrong magnetic order, or give one to a crystal that really has none.", "A U can give moments to a compound with one d electron that really has none, as it does the metal SrVO₃, and VO₂, whose ions really pair.", "With a U, an order of the d orbitals can distort a crystal far more than it really does."], "caution": "Some of these results are doubtful; see the notes after them.", "structure": {"cell": {"a": 5.285, "b": 12.313, "c": 13.058}, "sites": [["W", "4a", 0.2437, 0.1003, 0.3998], ["W", "4a", 0.2467, 0.4016, 0.4044], ["P", "4a", 0.2261, 0.3684, 0.7699], ["P", "4a", 0.2326, 0.1313, 0.7698], ["O", "4a", 0.0263, 0.0784, 0.5182], ["O", "4a", 0.027, 0.4207, 0.5109], ["O", "4a", 0.0289, 0.6194, 0.7763], ["O", "4a", 0.042, 0.8795, 0.7697], ["O", "4a", 0.0561, 0.881, 0.1931], ["O", "4a", 0.0774, 0.6192, 0.1875], ["O", "4a", 0.2281, 0.5583, 0.3618], ["O", "4a", 0.2325, 0.942, 0.3624], ["O", "4a", 0.248, 0.7501, 0.3184], ["O", "4a", 0.2493, 0.2505, 0.4188]], "relaxed_in": "r²SCAN+U (U = 3 eV on W)", "starting_structure": "a measured one from the Crystallography Open Database"}, "values": {"energy_to_exchange_two_nearby_atoms_eV": null}, "ground_state": {"method": "r²SCAN+U", "program": "dft", "energy_above_hull_meV_per_atom": 18, "magnetic_order": "ferromagnetic", "kind_of_order_is_decided_in_this_method": false}, "notes_on_the_results": {"notes": ["Those differ slightly, which adds to the error of any difference between the runs, and can by itself fail a check.", "Its energy isn't settled. It changes the moments of atoms over 5.1 Å away by up to 0.6 μB, so the supercell has left the crystal's magnetic state. It changes how the orbitals are filled over 5.1 Å away, so the supercell has left the crystal's state. A pair that lies 6.78 eV above the cheapest fails a check. Of the 61 atoms over 5.1 Å away, it moves 4 by more than the 0.5 Å that is allowed. The largest such move is O's 0.63 Å, so the supercell may be too small for it, or the crystal unstable. With both atoms back on their own sites, the supercell doesn't return to the crystal's state, but stays 0.37 eV above it. It changes the moments of atoms over 5.1 Å away by up to 0.5 μB, so the supercell has left the crystal's magnetic state. In a supercell of 112 atoms that repeats every 10.6 Å, the calculation gave 5.42 eV for the exchange of O5–P2 (1.51 Å). The cell's net moment changed by −4.00 μB. A lone swap's energy in this crystal may be very different, so nothing here counts as a value. A learned potential (PET-OMat) finds the crystal itself ready to distort, which may be its own error, so DFT started from the undistorted crystal. Other minima weren't looked for, and one may be lower. O4–P1 (1.51 Å), O8–P2 (1.52 Å), O7–P1 (1.52 Å), O9–P2 (1.59 Å), O9–P1 (1.60 Å), O3–P2 (1.51 Å), O7–P2 (3.91 Å), O8–P1 (3.95 Å) and O1–P1 (4.02 Å) don't count, since on relaxing one of the two atoms goes back to its own site. But the exchange of O4–P1 (1.51 Å) then leaves another defect, with an atom of P 1.4 Å from the nearest P site. That takes only about 2.1 eV, on the relaxation's k-points and with no further check, so the crystal may disorder more easily than its swap suggests.", "The remaining notes are on the crystal's structure and ground state.", "The crystal's relaxation began in space group Pnma with 56 atoms in the primitive cell, and didn't keep that symmetry.", "The crystal lies 18 meV per atom above another structure of this formula, one from the Materials Project in space group P2_12_12_1 too but with its atoms arranged differently.", "The magnetic order is undecided, since the lowest states are too close to rank with confidence."]}, "run_times": {"this_property": ["The learned potential PET-OMat, relaxations of a supercell with an antisite pair, 2 runs (112 atoms): 4.6 min (19 defect positions) and 8.9 min (32 defect positions) on 16 vCPUs.", "r²SCAN+U relaxation in a fixed cell, 48 runs (112 atoms, 4 k-points, spin-polarised): from 1.9 min (14 steps) to 29 min (48 steps) on 16 vCPUs, summing to 7.2 h.", "r²SCAN+U relaxation in a fixed cell, unconverged, 7 runs (112 atoms, 4 k-points, spin-polarised): from 12 min (63 steps) to 20 min (61 steps) on 16 vCPUs, summing to 1.8 h.", "r²SCAN+U single point, 97 runs (spin-polarised): from 20 s (56 atoms, 8 k-points) to 2.9 min (112 atoms, 4 k-points) on 16 vCPUs, summing to 1.8 h.", "r²SCAN+U single point (112 atoms, 4 k-points, spin-polarised): 4.3 min on 16 vCPUs (AMD EPYC).", "r²SCAN+U relaxation in a fixed cell, with its SCF unconverged (112 atoms, 4 k-points, spin-polarised): 12 min on 16 vCPUs (AMD EPYC).", "r²SCAN+U relaxation in a fixed cell (112 atoms, 4 k-points, spin-polarised, 27 steps): 3.9 h on 32 vCPUs (Intel Xeon).", "Together these used 305 vCPU-hours.", "Its runs, timed or not, include those on the perfect crystal."]}}